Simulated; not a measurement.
{"material": "amorphous Y₂O₃ on SiGe₃", "family": "amorphous insulators on silicon, germanium and other cubic channels", "design": {"channel": "SiGe3", "host": "Y", "guest": null, "share": 0.1, "nitrogen": 0}, "what": "one periodic stack of amorphous Y₂O₃ and SiGe₃(001), with two interfaces", "formula": "Y46Ge64O85Si24", "method": "A stack is periodic, with two abrupt interfaces on SiGe₃(001), and has no native oxide, interlayer, hydrogen or fixed charge. The insulator has just enough extra anions to take the electrons of the faces' cut bonds. The channel is an unstrained, ordered cell of eight atoms, and not a random alloy. The insulator was melted and quenched between the faces by the learned potential PET-MAD, with every mass set to 25 u, under restraints that keep the channel whole, its back bonds free of anions, the anions apart and the film unpolarised. Then r²SCAN relaxed it for up to about eight steps at one k-point, with the channel's inner planes held, and lined up the two sides by the potentials at their atoms. The insulator's edges are medians over 6 cells of the glass alone, which PET-MAD quenched and r²SCAN relaxed. They are from PBE0 with 1/ε∞ of exact exchange, in one snapshot of PET-MAD's zero-point and 300 K vibrations. The channel's edges are HSE06's at r²SCAN's lattice, with the valence edge raised as spin–orbit coupling raises r²SCAN's. The code is our DFT code, but for the channel's lattice and spin–orbit shift and the glass's ε∞, which are VASP's.", "check_against_measurements": {"summary": "This method failed its check, against internal photoemission from one group on 12 channels and photoemission from seven groups on silicon. Between channels, a change in the insulator's conduction edge over the channel's valence edge was 0.68 eV off (root mean square), where 0.5 was allowed and predicting no change gives 0.70. A change of insulator was 0.69 eV off for electrons, against 0.64, and 0.87 for holes, against 0.92. Without silica, both were about twice as far off as predicting no change. Against internal photoemission, the conduction edges of insulators other than silica lay 0.5 eV too low on silicon, on average, and 0.5 eV too high on germanium. Barriers for holes were 0.7 eV too high on average, and Al₂O₃'s and HfO₂'s on silicon 0.9 to 2.3 eV too high. Nine of the alloy channels weren't compared, SiGe among them. The channel's gap, which the barrier for electrons subtracts, is unchecked, as are the density, the permittivity and the bonds.", "properties": {}}, "caveats": ["The potential feels no long-range field, and it sets where the ions near the interface end up, and so the interface's dipole. Melting eight pairs again in r²SCAN moved their mean barriers by up to 0.7 eV, and the standard errors leave that out.", "A stack has a gap if r²SCAN gives it over 0.3 eV at its one k-point. The others are averaged in, and the mean is unsound if they are the majority.", "By our own rule, a cell is partly crystallised if its cations' strongest Bragg peak is over half a perfect crystal's. Glassy ones have 0.15 to 0.4 of it, and some lie between.", "The hybrid's gaps of these glasses can miss those of real films by about 2 eV either way. Silica's is 9.9 eV against a measured 8.9 (Afanas'ev and Stesmans, 2000)."], "this_stack": {"electron_barrier_ev": 2.054, "hole_barrier_ev": 2.592, "r2scan_gap_at_one_k_point_ev": 1.26}, "mean_of_all_stacks": {"electron_barrier_ev": 2.271, "hole_barrier_ev": 2.374, "percent_with_a_gap": 100.0}, "partly_crystallised": false, "strongest_bragg_peak_of_the_cations": 0.316, "mean_atom_of_the_channel_faces": {"bonds_to_insulator_anions": 2.0, "bonds_to_insulator_cations": 0.0, "bonds_along_the_face": 0.0, "share_with_under_four_bonds": 0.0}, "largest_force_left_ev_angstrom": 0.143, "quench_ps": 13.8, "structure_from_learned_potential": {"lattice_angstrom": [[11.229, 0.0, 0.0], [0.0, 11.229, 0.0], [0.0, 0.0, 31.517]], "sites_fractional": [["Ge", 0.0065, 0.0218, 0.4424], ["Ge", 0.2098, 0.2518, 0.4457], ["Ge", 0.0109, 0.5171, 0.4462], ["Ge", 0.2358, 0.7309, 0.4449], ["Ge", 0.5189, 0.0157, 0.4425], ["Ge", 0.7259, 0.2313, 0.4415], ["Ge", 0.5029, 0.5182, 0.4381], ["Ge", 0.7214, 0.7346, 0.4506], ["Ge", 0.3642, 0.1297, 0.4045], ["Ge", 0.3665, 0.6282, 0.3952], ["Ge", 0.8659, 0.1231, 0.3968], ["Ge", 0.8678, 0.629, 0.4037], ["Si", 0.1105, 0.3804, 0.3975], ["Si", 0.1248, 0.8788, 0.4027], ["Si", 0.6273, 0.3818, 0.3993], ["Si", 0.631, 0.8768, 0.4002], ["Si", 0.2488, 0.9987, 0.3584], ["Si", 0.2442, 0.4959, 0.3555], ["Si", 0.7484, 0.995, 0.355], ["Si", 0.752, 0.5011, 0.357], ["Ge", 0.9945, 0.2495, 0.355], ["Ge", 0.9988, 0.7536, 0.3586], ["Ge", 0.4974, 0.2525, 0.3584], ["Ge", 0.5021, 0.7551, 0.3562], ["Ge", 0.1264, 0.1236, 0.3118], ["Ge", 0.3736, 0.3764, 0.3118], ["Ge", 0.1264, 0.6236, 0.3118], ["Ge", 0.3736, 0.8764, 0.3118], ["Ge", 0.6264, 0.1236, 0.3118], ["Ge", 0.8736, 0.3764, 0.3118], ["Ge", 0.6264, 0.6236, 0.3118], ["Ge", 0.8736, 0.8764, 0.3118], ["Ge", 0.0014, 0.9986, 0.2662], ["Ge", 0.2486, 0.2514, 0.2662], ["Ge", 0.0014, 0.4986, 0.2662], ["Ge", 0.2486, 0.7514, 0.2662], ["Ge", 0.5014, 0.9986, 0.2662], ["Ge", 0.7486, 0.2514, 0.2662], ["Ge", 0.5014, 0.4986, 0.2662], ["Ge", 0.7486, 0.7514, 0.2662], ["Ge", 0.3736, 0.1236, 0.2217], ["Ge", 0.3736, 0.6236, 0.2217], ["Ge", 0.8736, 0.1236, 0.2217], ["Ge", 0.8736, 0.6236, 0.2217], ["Si", 0.1264, 0.3764, 0.2217], ["Si", 0.1264, 0.8764, 0.2217], ["Si", 0.6264, 0.3764, 0.2217], ["Si", 0.6264, 0.8764, 0.2217], ["Si", 0.2486, 0.9986, 0.1781], ["Si", 0.2486, 0.4986, 0.1781], ["Si", 0.7486, 0.9986, 0.1781], ["Si", 0.7486, 0.4986, 0.1781], ["Ge", 0.0014, 0.2514, 0.1781], ["Ge", 0.0014, 0.7514, 0.1781], ["Ge", 0.5014, 0.2514, 0.1781], ["Ge", 0.5014, 0.7514, 0.1781], ["Ge", 0.1264, 0.1236, 0.1336], ["Ge", 0.3736, 0.3764, 0.1336], ["Ge", 0.1264, 0.6236, 0.1336], ["Ge", 0.3736, 0.8764, 0.1336], ["Ge", 0.6264, 0.1236, 0.1336], ["Ge", 0.8736, 0.3764, 0.1336], ["Ge", 0.6264, 0.6236, 0.1336], ["Ge", 0.8736, 0.8764, 0.1336], ["Ge", 0.008, 0.9992, 0.0844], ["Ge", 0.2502, 0.2478, 0.088], ["Ge", 0.9967, 0.5039, 0.0873], ["Ge", 0.2534, 0.7478, 0.0851], ["Ge", 0.5113, 0.9929, 0.0886], ["Ge", 0.7585, 0.2416, 0.0861], ["Ge", 0.5086, 0.4982, 0.0855], ["Ge", 0.7469, 0.7497, 0.0872], ["Ge", 0.383, 0.1141, 0.0468], ["Ge", 0.3873, 0.6276, 0.0382], ["Ge", 0.8863, 0.1238, 0.0353], ["Ge", 0.8591, 0.6181, 0.0408], ["Si", 0.1316, 0.3854, 0.0462], ["Si", 0.1366, 0.8759, 0.039], ["Si", 0.642, 0.3709, 0.0428], ["Si", 0.6417, 0.8835, 0.0408], ["Si", 0.2878, 0.9835, 0.9982], ["Si", 0.281, 0.4712, 0.0026], ["Si", 0.7856, 0.9748, 0.9919], ["Si", 0.771, 0.4651, 0.9932], ["Ge", 0.006, 0.2844, 0.9948], ["Ge", 0.9844, 0.7558, 0.0014], ["Ge", 0.4976, 0.2552, 0.0033], ["Ge", 0.5025, 0.7802, 0.9937], ["O", 0.604, 0.6416, 0.6635], ["O", 0.6419, 0.4044, 0.8551], ["O", 0.1145, 0.636, 0.5512], ["O", 0.2115, 0.7909, 0.9023], ["Y", 0.6629, 0.2619, 0.905], ["O", 0.9275, 0.9637, 0.4842], ["O", 0.3842, 0.8872, 0.9781], ["O", 0.6208, 0.7502, 0.8523], ["O", 0.4504, 0.1324, 0.6103], ["O", 0.1284, 0.5216, 0.872], ["O", 0.8481, 0.2501, 0.9078], ["Y", 0.7993, 0.447, 0.8144], ["Y", 0.8563, 0.964, 0.7359], ["O", 0.2967, 0.4578, 0.779], ["Y", 0.8401, 0.019, 0.5446], ["O", 0.7844, 0.9632, 0.6093], ["Y", 0.0987, 0.5327, 0.6173], ["Y", 0.3377, 0.3095, 0.6226], ["O", 0.931, 0.4915, 0.5871], ["Y", 0.6266, 0.5904, 0.8972], ["O", 0.7955, 0.6952, 0.5989], ["Y", 0.5131, 0.9632, 0.7228], ["O", 0.0568, 0.4198, 0.6725], ["O", 0.0294, 0.6848, 0.6577], ["Y", 0.6427, 0.151, 0.7954], ["O", 0.3634, 0.3495, 0.9999], ["O", 0.0403, 0.4303, 0.7614], ["O", 0.7202, 0.4471, 0.5529], ["O", 0.9809, 0.849, 0.5631], ["O", 0.7815, 0.4715, 0.6898], ["O", 0.0222, 0.679, 0.955], ["O", 0.1454, 0.6018, 0.4603], ["O", 0.9466, 0.4948, 0.4962], ["O", 0.8261, 0.2448, 0.6333], ["O", 0.8245, 0.5739, 0.8698], ["O", 0.6954, 0.0751, 0.7309], ["O", 0.4298, 0.4512, 0.4803], ["Y", 0.0152, 0.7973, 0.9005], ["Y", 0.1741, 0.8285, 0.5536], ["Y", 0.3356, 0.1456, 0.8098], ["O", 0.3174, 0.959, 0.6936], ["Y", 0.5036, 0.7654, 0.5203], ["O", 0.1535, 0.6392, 0.7354], ["O", 0.0195, 0.7479, 0.8299], ["Y", 0.1562, 0.0683, 0.7088], ["O", 0.8975, 0.4012, 0.9788], ["O", 0.0638, 0.9812, 0.8794], ["O", 0.6056, 0.2623, 0.6791], ["O", 0.8094, 0.2627, 0.4855], ["Y", 0.6337, 0.9088, 0.8994], ["Y", 0.6832, 0.6926, 0.7329], ["O", 0.9632, 0.17, 0.7135], ["O", 0.4387, 0.6009, 0.5465], ["O", 0.5069, 0.7852, 0.7496], ["O", 0.5495, 0.5319, 0.7557], ["Y", 0.8866, 0.0747, 0.8759], ["Y", 0.4743, 0.1141, 0.5415], ["Y", 0.1406, 0.5742, 0.8044], ["Y", 0.6629, 0.8121, 0.6313], ["Y", 0.6528, 0.1254, 0.6275], ["Y", 0.0855, 0.9197, 0.8083], ["Y", 0.9906, 0.241, 0.7832], ["O", 0.7412, 0.7658, 0.505], ["O", 0.889, 0.877, 0.9775], ["O", 0.9518, 0.3489, 0.8392], ["Y", 0.2802, 0.2611, 0.9353], ["O", 0.7975, 0.8227, 0.6868], ["O", 0.1851, 0.1921, 0.7656], ["O", 0.8277, 0.6023, 0.7708], ["O", 0.3475, 0.6964, 0.6803], ["Y", 0.1606, 0.1718, 0.5405], ["O", 0.5854, 0.6446, 0.4618], ["O", 0.4857, 0.0247, 0.7868], ["O", 0.5365, 0.4545, 0.6159], ["O", 0.2011, 0.3276, 0.4952], ["O", 0.1537, 0.2907, 0.5925], ["Y", 0.2619, 0.5161, 0.5246], ["Y", 0.3747, 0.9531, 0.6251], ["Y", 0.0199, 0.2138, 0.6381], ["O", 0.4988, 0.2351, 0.9471], ["O", 0.4971, 0.8107, 0.5879], ["Y", 0.3695, 0.6265, 0.7433], ["O", 0.2994, 0.7557, 0.4961], ["Y", 0.5525, 0.4405, 0.6901], ["O", 0.7202, 0.0259, 0.9503], ["O", 0.4555, 0.9347, 0.8784], ["O", 0.7856, 0.2857, 0.7741], ["O", 0.2513, 0.4849, 0.9529], ["Y", 0.4686, 0.4486, 0.8159], ["O", 0.3998, 0.2896, 0.5493], ["O", 0.5582, 0.9613, 0.6558], ["O", 0.6854, 0.1026, 0.8621], ["O", 0.0541, 0.009, 0.6494], ["O", 0.116, 0.127, 0.465], ["O", 0.2925, 0.1796, 0.8757], ["Y", 0.275, 0.6116, 0.9009], ["O", 0.9692, 0.1615, 0.5573], ["Y", 0.8137, 0.7442, 0.8279], ["O", 0.5732, 0.7488, 0.9443], ["Y", 0.9658, 0.5539, 0.7145], ["O", 0.2817, 0.4966, 0.5963], ["Y", 0.7879, 0.2691, 0.7034], ["O", 0.9335, 0.0569, 0.8046], ["O", 0.8318, 0.8807, 0.8796], ["Y", 0.9096, 0.6615, 0.5443], ["Y", 0.7497, 0.5139, 0.6203], ["O", 0.0635, 0.9085, 0.7373], ["O", 0.2481, 0.0706, 0.9593], ["O", 0.6038, 0.1413, 0.4617], ["O", 0.4873, 0.265, 0.8001], ["Y", 0.1811, 0.7842, 0.6879], ["Y", 0.9686, 0.4195, 0.902], ["O", 0.4875, 0.9512, 0.4925], ["Y", 0.4431, 0.8379, 0.8186], ["O", 0.6941, 0.4762, 0.9502], ["Y", 0.5336, 0.43, 0.5455], ["O", 0.662, 0.1185, 0.5569], ["O", 0.4447, 0.5414, 0.8783], ["Y", 0.9389, 0.8569, 0.6328], ["O", 0.3162, 0.6869, 0.8093], ["O", 0.2408, 0.8036, 0.6148], ["O", 0.756, 0.8425, 0.773], ["O", 0.3608, 0.4361, 0.6845], ["O", 0.0836, 0.2879, 0.945], ["O", 0.2164, 0.2222, 0.6722], ["Y", 0.2049, 0.3686, 0.7219], ["O", 0.2777, 0.0152, 0.5557], ["Y", 0.8785, 0.3457, 0.5411], ["Y", 0.4171, 0.6274, 0.621], ["Y", 0.2703, 0.9742, 0.8947], ["O", 0.2683, 0.9599, 0.8207]]}, "structure_after_r2scan": {"lattice_angstrom": [[11.229, 0.0, 0.0], [0.0, 11.229, 0.0], [0.0, 0.0, 31.517]], "sites_fractional": [["Ge", 0.0068, 0.0201, 0.4461], ["Ge", 0.2062, 0.2535, 0.4469], ["Ge", 0.008, 0.5178, 0.4458], ["Ge", 0.2341, 0.728, 0.4456], ["Ge", 0.5137, 0.014, 0.4436], ["Ge", 0.7287, 0.223, 0.4451], ["Ge", 0.5014, 0.5141, 0.4396], ["Ge", 0.7166, 0.7312, 0.4501], ["Ge", 0.3626, 0.1315, 0.4059], ["Ge", 0.3663, 0.6249, 0.396], ["Ge", 0.8671, 0.1194, 0.3986], ["Ge", 0.8659, 0.6294, 0.4036], ["Si", 0.1093, 0.38, 0.398], ["Si", 0.1244, 0.88, 0.4045], ["Si", 0.6306, 0.3784, 0.4028], ["Si", 0.6274, 0.8771, 0.401], ["Si", 0.2487, 0.9997, 0.3588], ["Si", 0.2429, 0.4955, 0.3553], ["Si", 0.7482, 0.9942, 0.3552], ["Si", 0.7504, 0.4988, 0.3575], ["Ge", 0.9937, 0.2483, 0.3552], ["Ge", 0.9995, 0.7545, 0.3588], ["Ge", 0.4993, 0.2523, 0.3594], ["Ge", 0.5009, 0.7536, 0.3562], ["Ge", 0.1264, 0.1236, 0.3118], ["Ge", 0.3736, 0.3764, 0.3118], ["Ge", 0.1264, 0.6236, 0.3118], ["Ge", 0.3736, 0.8764, 0.3118], ["Ge", 0.6264, 0.1236, 0.3118], ["Ge", 0.8736, 0.3764, 0.3118], ["Ge", 0.6264, 0.6236, 0.3118], ["Ge", 0.8736, 0.8764, 0.3118], ["Ge", 0.0014, 0.9986, 0.2662], ["Ge", 0.2486, 0.2514, 0.2662], ["Ge", 0.0014, 0.4986, 0.2662], ["Ge", 0.2486, 0.7514, 0.2662], ["Ge", 0.5014, 0.9986, 0.2662], ["Ge", 0.7486, 0.2514, 0.2662], ["Ge", 0.5014, 0.4986, 0.2662], ["Ge", 0.7486, 0.7514, 0.2662], ["Ge", 0.3736, 0.1236, 0.2217], ["Ge", 0.3736, 0.6236, 0.2217], ["Ge", 0.8736, 0.1236, 0.2217], ["Ge", 0.8736, 0.6236, 0.2217], ["Si", 0.1264, 0.3764, 0.2217], ["Si", 0.1264, 0.8764, 0.2217], ["Si", 0.6264, 0.3764, 0.2217], ["Si", 0.6264, 0.8764, 0.2217], ["Si", 0.2486, 0.9986, 0.1781], ["Si", 0.2486, 0.4986, 0.1781], ["Si", 0.7486, 0.9986, 0.1781], ["Si", 0.7486, 0.4986, 0.1781], ["Ge", 0.0014, 0.2514, 0.1781], ["Ge", 0.0014, 0.7514, 0.1781], ["Ge", 0.5014, 0.2514, 0.1781], ["Ge", 0.5014, 0.7514, 0.1781], ["Ge", 0.1264, 0.1236, 0.1336], ["Ge", 0.3736, 0.3764, 0.1336], ["Ge", 0.1264, 0.6236, 0.1336], ["Ge", 0.3736, 0.8764, 0.1336], ["Ge", 0.6264, 0.1236, 0.1336], ["Ge", 0.8736, 0.3764, 0.1336], ["Ge", 0.6264, 0.6236, 0.1336], ["Ge", 0.8736, 0.8764, 0.1336], ["Ge", 0.0063, 0.9991, 0.085], ["Ge", 0.2493, 0.2499, 0.0884], ["Ge", 0.9973, 0.503, 0.0883], ["Ge", 0.2522, 0.7476, 0.0854], ["Ge", 0.5084, 0.9945, 0.0894], ["Ge", 0.7572, 0.2427, 0.0871], ["Ge", 0.5059, 0.4985, 0.0861], ["Ge", 0.7462, 0.7499, 0.0883], ["Ge", 0.3795, 0.116, 0.0473], ["Ge", 0.3833, 0.625, 0.0382], ["Ge", 0.8827, 0.1244, 0.0366], ["Ge", 0.8601, 0.6176, 0.0432], ["Si", 0.1317, 0.3872, 0.0461], ["Si", 0.1334, 0.8753, 0.0395], ["Si", 0.6385, 0.3707, 0.0441], ["Si", 0.6364, 0.8821, 0.0427], ["Si", 0.2856, 0.9819, 0.0001], ["Si", 0.2791, 0.4704, 0.0005], ["Si", 0.777, 0.9763, 0.9952], ["Si", 0.7713, 0.4659, 0.9968], ["Ge", 0.0051, 0.2828, 0.9972], ["Ge", 0.9777, 0.7577, 0.0033], ["Ge", 0.4949, 0.2558, 0.004], ["Ge", 0.5001, 0.7754, 0.9965], ["O", 0.5941, 0.6409, 0.6625], ["O", 0.6438, 0.395, 0.8563], ["O", 0.1098, 0.6322, 0.5521], ["O", 0.2111, 0.78, 0.9083], ["Y", 0.6613, 0.2439, 0.903], ["O", 0.9351, 0.9655, 0.4902], ["O", 0.3843, 0.8856, 0.9831], ["O", 0.6109, 0.7394, 0.8547], ["O", 0.4423, 0.1306, 0.614], ["O", 0.1038, 0.5521, 0.8787], ["O", 0.8488, 0.2432, 0.9019], ["Y", 0.7978, 0.4399, 0.8148], ["Y", 0.8458, 0.9541, 0.7353], ["O", 0.2795, 0.4424, 0.7836], ["Y", 0.8306, 0.0345, 0.5459], ["O", 0.7776, 0.9607, 0.6095], ["Y", 0.0933, 0.52, 0.6158], ["Y", 0.3276, 0.3044, 0.6239], ["O", 0.9195, 0.4918, 0.5874], ["Y", 0.6251, 0.5771, 0.8982], ["O", 0.7855, 0.6926, 0.5984], ["Y", 0.5009, 0.9488, 0.7247], ["O", 0.0487, 0.4141, 0.6724], ["O", 0.0253, 0.6754, 0.6582], ["Y", 0.6379, 0.1354, 0.7964], ["O", 0.3599, 0.3478, 0.0008], ["O", 0.0212, 0.4165, 0.7581], ["O", 0.7089, 0.4317, 0.555], ["O", 0.9794, 0.8397, 0.5657], ["O", 0.7728, 0.4712, 0.6902], ["O", 0.9998, 0.674, 0.9578], ["O", 0.1406, 0.6022, 0.4617], ["O", 0.9402, 0.4924, 0.4954], ["O", 0.8172, 0.2319, 0.6383], ["O", 0.821, 0.5668, 0.8711], ["O", 0.6875, 0.0676, 0.7316], ["O", 0.4273, 0.4505, 0.4824], ["Y", 0.0194, 0.7559, 0.8964], ["Y", 0.1701, 0.8252, 0.5555], ["Y", 0.328, 0.1328, 0.8105], ["O", 0.3064, 0.9447, 0.6955], ["Y", 0.5018, 0.7616, 0.5204], ["O", 0.1431, 0.6324, 0.7415], ["O", 0.0065, 0.7324, 0.8251], ["Y", 0.1417, 0.057, 0.7088], ["O", 0.8925, 0.3942, 0.9815], ["O", 0.0579, 0.953, 0.8789], ["O", 0.6011, 0.2603, 0.6832], ["O", 0.8084, 0.231, 0.4921], ["Y", 0.6274, 0.8969, 0.9018], ["Y", 0.6707, 0.6826, 0.7323], ["O", 0.9552, 0.1593, 0.7175], ["O", 0.4395, 0.5989, 0.5481], ["O", 0.4908, 0.7719, 0.7526], ["O", 0.5345, 0.5206, 0.7566], ["Y", 0.884, 0.049, 0.8778], ["Y", 0.4657, 0.105, 0.5446], ["Y", 0.1093, 0.5418, 0.807], ["Y", 0.6552, 0.8113, 0.6303], ["Y", 0.6434, 0.1219, 0.6317], ["Y", 0.0787, 0.9039, 0.8072], ["Y", 0.9841, 0.2286, 0.7854], ["O", 0.7424, 0.7588, 0.5044], ["O", 0.8787, 0.8774, 0.9842], ["O", 0.9739, 0.3739, 0.8371], ["Y", 0.2782, 0.2552, 0.9352], ["O", 0.7892, 0.8137, 0.687], ["O", 0.1767, 0.1788, 0.7664], ["O", 0.8119, 0.5945, 0.7718], ["O", 0.3352, 0.6668, 0.6841], ["Y", 0.1598, 0.1789, 0.5417], ["O", 0.5805, 0.6439, 0.4624], ["O", 0.4792, 0.0129, 0.7883], ["O", 0.5242, 0.4473, 0.6177], ["O", 0.1943, 0.3336, 0.4956], ["O", 0.1421, 0.3012, 0.5933], ["Y", 0.2585, 0.522, 0.5243], ["Y", 0.3655, 0.9522, 0.6271], ["Y", 0.0108, 0.2058, 0.6368], ["O", 0.4992, 0.2335, 0.9482], ["O", 0.4904, 0.8154, 0.5874], ["Y", 0.3517, 0.6141, 0.7502], ["O", 0.296, 0.7473, 0.498], ["Y", 0.5375, 0.4357, 0.6901], ["O", 0.7162, 0.023, 0.9519], ["O", 0.4474, 0.9248, 0.8815], ["O", 0.7838, 0.2722, 0.7789], ["O", 0.2536, 0.4822, 0.9505], ["Y", 0.4634, 0.4342, 0.8176], ["O", 0.3846, 0.2772, 0.5501], ["O", 0.5477, 0.9543, 0.6583], ["O", 0.681, 0.083, 0.8633], ["O", 0.0428, 0.0026, 0.6495], ["O", 0.1141, 0.1299, 0.4677], ["O", 0.2806, 0.17, 0.8762], ["Y", 0.2823, 0.6095, 0.8947], ["O", 0.9658, 0.1672, 0.5619], ["Y", 0.8011, 0.7371, 0.8274], ["O", 0.5664, 0.7416, 0.9469], ["Y", 0.9564, 0.5496, 0.7126], ["O", 0.2796, 0.4951, 0.5962], ["Y", 0.7832, 0.2679, 0.7061], ["O", 0.9288, 0.0437, 0.8074], ["O", 0.8241, 0.861, 0.8822], ["Y", 0.904, 0.6637, 0.5443], ["Y", 0.7386, 0.5122, 0.6203], ["O", 0.0516, 0.8971, 0.7367], ["O", 0.247, 0.0649, 0.9599], ["O", 0.6034, 0.1351, 0.4633], ["O", 0.4832, 0.2495, 0.8056], ["Y", 0.1766, 0.7691, 0.6893], ["Y", 0.9597, 0.4206, 0.9035], ["O", 0.4812, 0.949, 0.4937], ["Y", 0.439, 0.8276, 0.8215], ["O", 0.6975, 0.4848, 0.954], ["Y", 0.522, 0.4195, 0.5478], ["O", 0.6505, 0.1203, 0.5611], ["O", 0.4471, 0.5131, 0.8817], ["Y", 0.9305, 0.8496, 0.633], ["O", 0.3187, 0.6664, 0.8206], ["O", 0.2444, 0.7924, 0.6165], ["O", 0.7392, 0.836, 0.7729], ["O", 0.3492, 0.4076, 0.6865], ["O", 0.0808, 0.284, 0.9473], ["O", 0.2006, 0.209, 0.6712], ["Y", 0.1906, 0.3536, 0.7215], ["O", 0.2674, 0.015, 0.5598], ["Y", 0.8757, 0.3492, 0.5407], ["Y", 0.4079, 0.6308, 0.6209], ["Y", 0.258, 0.9629, 0.8955], ["O", 0.2618, 0.9457, 0.822]]}, "definitions": "The barrier for holes is the channel's valence edge less the insulator's, and that for electrons is the insulator's conduction edge less the channel's. By our own rule, the glass's valence edge passes over one filled level for every 20 anions, which in oxides usually puts it 0.2 to 0.7 eV under the highest, and with nitrogen can put it further. Its conduction edge passes over up to as many empty levels that are spread over fewer than ten atoms.", "run_times": ["r²SCAN and HSE06 on the channel's crystal in our DFT code (8 atoms): 227 s on 16 vCPUs (AMD EPYC).", "melt, quench and vibrations of the glass with PET-MAD, 6 runs (100 atoms): 794 to 1,457 s each on 4 vCPUs (AMD EPYC, Intel Xeon).", "r²SCAN relaxation of the glass in our DFT code, 6 runs (100 atoms): 71 to 793 s each on 16 vCPUs (AMD EPYC, Intel Xeon).", "levels of the glass in our DFT code, once with HSE06 and twice with dielectric-dependent PBE0, 6 runs (100 atoms): 268 to 374 s each on 16 vCPUs (AMD EPYC, Intel Xeon).", "melt and quench of the insulator on the channel with PET-MAD, 10 runs (219 atoms): 1,031 to 1,773 s each on 16 vCPUs (AMD EPYC).", "r²SCAN relaxation of the stack in our DFT code, 10 runs (219 atoms): 198 to 738 s each on 16 vCPUs (AMD EPYC, Intel Xeon)."]}